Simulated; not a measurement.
{"formula": "Ba2SrPuO6", "space_group": "P2_1/c", "property": "effective masses", "method": {"name": "r²SCAN without spin–orbit coupling or phonons, as the bare bands' conductivity masses, averaged over each edge's carriers at 300 K", "program": "The DFT code and BoltzTraP2 26.3.1"}, "notes": ["A carrier's mass is the harmonic mean over directions.", "The distance to the next band is the least at one k-point, among the states within 0.1 eV of the edge.", "The moments are held in their order, which a real crystal may have lost at 300 K. Another order, even of nearly the same energy, can halve or double a heavy mass.", "Values are capped at 50 mₑ. A heavier mass is only rough, and the interpolation's noise can make it far too light.", "In reality an actinide's 5f bands are much changed by spin–orbit coupling and by correlation, which are left out, so the figures for any edge that is made of them are only a rough guide.", "The remaining notes are on the crystal's structure and ground state.", "A partly filled 5f shell has several states in r²SCAN, and a calculation can end in one that is up to 0.1 eV per atom above the lowest, with another gap and another ranking of the magnetic orders.", "r²SCAN puts the filled 5f levels of plutonium too high and the empty ones too low, so the real gap may be much wider than r²SCAN's, as it was by 1.5 to 2 eV in our tests of three dioxides.", "With spin–orbit coupling a gap in r²SCAN is usually too narrow, so it needn't be nearer the real one than the gap without.", "r²SCAN can choose the wrong magnetic order, or give one to a crystal that really has none."], "caution": "Some of these results are doubtful; see the notes after them.", "values": {"electron_mass_mₑ": "over 50", "electron_masses_by_direction_mₑ": {"along b": "over 50", "along c": "over 50", "normal to the bc plane": "over 50"}, "electron_density_of_states_mass_mₑ": 29, "effective_density_of_conduction_states_at_300_K_per_cm3": 4e+21, "distance_to_the_next_conduction_band_of_its_spin_eV": 0.0, "hole_mass_mₑ": 7.8, "hole_masses_by_direction_mₑ": {"along b": 3.9, "along c": 7.7, "normal to the bc plane": "over 50"}, "hole_density_of_states_mass_mₑ": 6.7, "effective_density_of_valence_states_at_300_K_per_cm3": 4.4e+20, "distance_to_the_next_valence_band_of_its_spin_eV": 0.0}, "structure": {"cell": {"a": 6.227, "b": 6.258, "c": 10.734, "beta": 124.92}, "sites": [["Ba", "4e", 0.2558, 0.0329, 0.7497], ["Sr", "2a", 0, 0, 0], ["Pu", "2d", 0.5, 0, 0.5], ["O", "4e", 0.1885, 0.0285, 0.273], ["O", "4e", 0.2745, 0.6892, 0.0389], ["O", "4e", 0.3598, 0.2345, 0.0491]], "relaxed_in": "r²SCAN", "starting_structure": "a calculated one from the Alexandria database"}, "ground_state": {"method": "r²SCAN", "program": "dft", "energy_above_hull_meV_per_atom": 0, "magnetic_order": "antiferromagnetic", "kind_of_order_is_decided_in_this_method": false}, "notes_on_the_results": {"notes": ["Electrons: 67 mₑ along b, 76 along c and 2000 normal to the bc plane, with a harmonic mean of 110. Their density-of-states mass, with all bands and valleys, is 29.3 mₑ. At the edge's own wavevector, the next band of its spin lies 0.02 eV higher. Among the states within 0.1 eV of the edge, that vertical distance falls to zero.", "Holes: 3.94 mₑ along b, 7.70 along c and over 2100 normal to the bc plane, with a harmonic mean of 7.81. Their density-of-states mass, with all bands and valleys, is 6.73 mₑ. At the edge's own wavevector, the next band of its spin lies 0.10 eV lower. Among the states within 0.1 eV of the edge, that vertical distance falls to zero.", "The gap of these bands, 0.91 eV, is well under HSE06's, 2.82, so their edges may be other states than the real ones, or have other shapes.", "The magnetic cell is twice as large as the crystal's primitive cell. That folds the bands, so the next band can be the same one, brought from another wavevector.", "The remaining notes are on the crystal's structure and ground state.", "The ground state's moments on plutonium are the spins alone, without the orbital moments that spin–orbit coupling brings. The real moments on plutonium, and their order, may be quite different, or they may vanish.", "The magnetic order is undecided, since the lowest states are too close to rank with confidence.", "The gap depends on the order: in r²SCAN and on the same k-points, another state, with a net moment of 2.0 μB per formula unit, has a gap that is 0.07 eV narrower.", "The ground state's band edges weren't searched for again with spin–orbit coupling, so its gap with that may be too wide."], "on_the_method": {"known_error": "We have no test on magnets or on bands as narrow as its electrons' and holes', whose masses depend strongly on the functional, and whose real carriers often hop as small polarons."}}, "run_times": {"this_property": ["r²SCAN single point with band energies, 7 runs (40 atoms, 54 k-points, spin-polarised): from 86 s (bands at 1 k-point) to 8.1 min (bands at 160 k-points) on 16 vCPUs (Intel Xeon), summing to 36 min.", "BoltzTraP2, band interpolation and Boltzmann transport (40 atoms, 12 bands, 90 irreducible k-points): 2 s on 4 vCPUs (AMD EPYC).", "Together these used 9.7 vCPU-hours."]}}